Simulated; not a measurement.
{"formula": "Sc3BC3", "space_group": "Cmcm", "property": "orbital make-up of the electronic states", "method": {"name": "r²SCAN, with Löwdin's projections of the states", "program": "our DFT code", "known_error": "In our tests on 61 crystals, our DFT code and VASP agreed within 0.05 eV on a centre and 1 point on a share nine times in ten, but another choice of orbitals often changes a share by 10 to 60% of itself, and typically moves a centre by 0.1 eV, or by 0.3 for an early metal's d and 0.7 for a metal's p."}, "notes": ["Our DFT code projects the states on free atoms' orbitals, made orthogonal by Löwdin's method, and our own script averages over energy, so counts and shares are approximate.", "A shell's centre is the mean energy of the middle 80% of its filled states, over all its element's atoms, and its marks are the means around their 10% and 90% points. Its count includes its share of the bonds, so a formally empty shell has one too.", "Energies are from the Fermi level, and states are counted down to −17 eV. A shell may have gaps between its marks, so its centre is a mean and needn't be a level. Weight in a distant band can pull a mark far out, and the centre too.", "Densities of states are of both spins, and are converged to about 5%, except beside narrow peaks and in dips. Those at the Fermi level are averaged over about 0.1 eV, so beside a steep edge they take in its tail.", "The rest of the states lies in shells that aren't named, such as most elements' outer s, or in no orbital, as between the atoms. Most metals' empty p shells aren't projected on, so their neighbours' counts and shares take in part of that weight.", "The d shell of Sc is wide enough to take in part of the neighbours' states, so its weight in the filled states and at the Fermi level can be too high."], "values": {"filled_shells": {"Sc 3d": {"electrons_per_atom": 1.7, "centre_eV": null, "lower_mark_eV": null, "upper_mark_eV": -1.1}, "B 2p": {"electrons_per_atom": 2.3, "centre_eV": null, "lower_mark_eV": null, "upper_mark_eV": -2.9}, "C 2p": {"electrons_per_atom": 3.5, "centre_eV": -2.82, "lower_mark_eV": -5.2, "upper_mark_eV": -1.2}}, "states_at_the_fermi_level_per_eV_per_atom": 0.17, "mean_states_per_eV_per_atom_in_ranges_from_the_fermi_level": {"−1.5 to 0 eV": 0.27, "−0.3 to 0 eV": 0.1, "0 to 0.3 eV": 0.27, "0 to 1.5 eV": 0.28}, "shares_at_the_fermi_level_percent": {"Sc 3d": 63, "C 2p": 26, "B 2p": 8, "the rest": 3}, "states_at_the_fermi_level_per_eV_per_atom_of_its_element": {"Sc 3d": 0.24, "B 2p": 0.093, "C 2p": 0.1}}, "structure": {"cell": {"a": 4.735, "b": 4.746, "c": 15.333}, "sites": [["Sc", "4c", 0, 0.0649, 0.25], ["Sc", "8f", 0, 0.4398, 0.6086], ["B", "4a", 0, 0, 0], ["C", "4c", 0, 0.5673, 0.25], ["C", "8f", 0, 0.0673, 0.0921]], "relaxed_in": "r²SCAN", "starting_structure": "a calculated one from the Open Quantum Materials Database"}, "ground_state": {"method": "r²SCAN", "program": "our DFT code", "energy_above_hull_meV_per_atom": 0, "magnetic_order": "none"}, "notes_on_the_results": {"notes": ["Part of Sc 3d lies far down, among the s bands, which pull its lower mark down to −8.3 eV, and can pull its centre too, which comes out at −2.82 eV, so neither is given as a value.", "Part of B 2p lies far down, among the s bands, which pull its lower mark down to −11.7 eV, and can pull its centre too, which comes out at −6.27 eV, so neither is given as a value.", "Within 1.5 eV of the Fermi level the density of states, per eV and atom and averaged over about 0.1 eV, is highest (0.99) at the lower end of that range. Within 1.5 eV of the Fermi level it is lowest (0.10) at −0.20 eV."]}, "run_times": {"this_property": ["Our DFT code, r²SCAN single point with density of states (14 atoms, 363 k-points, 2,000-point k-mesh for the density of states): 25 s on 16 vCPUs (AMD EPYC)."]}}